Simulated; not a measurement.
{"formula": "Ce5NiPb3", "space_group": "P6_3/mcm", "property": "a calculation that gave no result", "of": {"calculation": "magnetocrystalline anisotropy", "settings": {"functional": "r2SCAN", "self-consistent": false}}, "method": {"name": "magnetocrystalline anisotropy, for the crystal as relaxed in r²SCAN", "program": "dft"}, "notes": ["The remaining notes are on the crystal's structure and ground state.", "r²SCAN leaves the 4f electron of trivalent Ce at the Fermi level, which can make an insulator a metal. A partly filled 4f shell has several states in r²SCAN, and a calculation can end in one that is up to 0.1 eV per atom above the lowest.", "r²SCAN can give a metal moments that are too large, or that the real one lacks, and can choose the wrong order."], "caution": "The crystal's structure or ground state is in some doubt; see the notes after the results.", "structure": {"cell": {"a": 9.554, "c": 6.924}, "sites": [["Ce", "4d", "1/3", "2/3", 0], ["Ce", "6g", 0.2388, 0, 0.25], ["Ni", "2b", 0, 0, 0], ["Pb", "6g", 0.6027, 0, 0.25]], "relaxed_in": "r²SCAN", "starting_structure": "a calculated one from the Materials Project"}, "ground_state": {"method": "r²SCAN", "program": "dft", "energy_above_hull_meV_per_atom": 72, "magnetic_order": "ferromagnetic", "kind_of_order_is_decided_in_this_method": false}, "notes_on_the_results": {"notes": ["The anisotropy is not settled, since the spins' response to spin–orbit coupling could not be solved.", "The remaining notes are on the crystal's structure and ground state.", "The search of magnetic orders also led to another form, with space group P-62m and 30.44 Å³ per atom, which is 10 meV per atom lower, and which the energy above the hull doesn't count.", "In its magnetic order, a distortion shifts atoms by up to 0.02 Å, which is averaged out in the structure that is given."]}, "run_times": {"this_calculation": ["r²SCAN single point with force-theorem magnetic anisotropy, stopped by an error (18 atoms, 90 k-points, spin-polarised): 27 min on 16 vCPUs (AMD EPYC)."]}}